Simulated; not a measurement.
{"formula": "MnRh2S4", "space_group": "Fd-3m", "property": "refractive index and optical absorption", "method": {"name": "r²SCAN by independent particles, moved to HSE06's gap, without excitons, local fields, phonons or spin–orbit coupling", "program": "dft", "known_error": "We have no test on magnets, and in our tests on 54 other crystals with direct gaps over 1.2 eV, it missed the refractive index measured below the gap by 3% on average."}, "notes": ["The onsets share the error of HSE06's gap. In our tests on 44 magnetic insulators of 3d metals, HSE06 missed the measured gap, mostly an edge of absorption, by 0.7 eV on average, and was usually too wide.", "The remaining notes are on the crystal's structure and ground state.", "r²SCAN can choose the wrong magnetic order, or give one to a crystal that really has none."], "caution": "Some of these results are doubtful; see the notes after them.", "values": {"refractive_index_at_long_wavelengths": 3.31, "electronic_permittivity": 10.9, "refractive_index_at_589_nm": 4.44, "abbe_number": null, "onset_of_direct_absorption_at_1_per_μm_eV": 1.91, "onset_above_band_gap_eV": 0.06, "onset_of_direct_absorption_at_10_per_μm_eV": 2.08, "direct_absorption_at_589_nm_per_μm": 12, "efficiency_of_an_ideal_solar_cell_0.5_μm_thick_by_direct_absorption_percent": 23.5}, "structure": {"origin_choice": 2, "cell": {"a": 10.012}, "sites": [["Mn", "8a", 0.125, 0.125, 0.125], ["Rh", "16d", 0.5, 0.5, 0.5], ["S", "32e", 0.2631, 0.2631, 0.2631]], "relaxed_in": "r²SCAN", "starting_structure": "a calculated one from the Alexandria database"}, "ground_state": {"method": "r²SCAN", "program": "dft", "energy_above_hull_meV_per_atom": 0, "magnetic_order": "antiferromagnetic"}, "notes_on_the_results": {"notes": ["Every transition is moved up by 0.96 eV, which makes the least direct gap 1.91 eV, as in HSE06. The band gap in HSE06 is 1.85 eV, and without phonons nothing is absorbed between the two.", "The transition across r²SCAN's least direct gap, at X, is weak: its Kane energy 2|p|²/m is 0.63 eV, as a mean over polarisations. That is summed over the 2 transitions within about 0.03 eV of the lowest. The first transition at that point whose mean Kane energy is 1 eV or more lies 0.97 eV higher.", "Up to 9 eV, the mean ε₂, smoothed, has peaks of 16 at 3.4 eV and 9.7 at 5.7 eV.", "Light of 589 nm lies above the direct gap, so the index there is the real part of a complex one, which we haven't tested and which can change fast with the wavelength. The index doesn't rise from 656 nm to 486, where it is 4.07 and 3.87, so it has no Abbe number.", "Sunlight (AM1.5G) offers 18.2 mA/cm² above the band gap of 1.85 eV, of which a film 500 nm thick on a mirror, with no reflection at its front, absorbs 16.4 by direct transitions. With only the radiative loss of a perfect absorber with that gap, a film's efficiency would be 23.5%. That is as uncertain as the absorption near the edge.", "The shift exceeds the gap that it corrects, so the strength of the absorption near the edge is uncertain. Where that absorption is strong, the index is uncertain too, even at long wavelengths. In a magnet one shift for all transitions is crude, and those within an ion's own shell, which colour many such crystals, are missing.", "The remaining notes are on the crystal's structure and ground state.", "Without a U, the gap in r²SCAN of a compound with moments on an open d shell can be several times too narrow."]}, "run_times": {"this_property": ["HSE06 single point with band energies (14 atoms, 3×3×3 k-mesh, bands at 3 k-points, spin-polarised): 48 s on 16 vCPUs (AMD EPYC).", "r²SCAN single point with independent-particle optics, 2 runs (14 atoms, 6×6×6 k-mesh, spin-polarised): 79 s (1 k-point for the optics, 50 empty bands) and 9.7 min (81 empty bands) on 4 vCPUs (AMD EPYC).", "Together these used 57 vCPU-minutes."]}}